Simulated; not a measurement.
{"formula": "Rb2BiScTe4", "space_group": "P2/m", "property": "relaxed structure and formation energy", "method": {"name": "r²SCAN+rVV10", "program": "dft"}, "notes": ["A learned potential took the relaxation's first steps, and DFT finished it. No distortion of lower symmetry was looked for, except any that an order of spins or orbitals brings, so the crystal may be unstable against one.", "The values with spin–orbit coupling rest on a further run, with no atom moved. All the others leave it out. In our tests on four compounds of Pb, formation energies lay 0.12 eV per atom below measured enthalpies on average without the coupling, and 0.03 below with it.", "The hull is built from a list of measured and predicted phases of these elements, in the same method. Most of those were relaxed by a learned potential and then loosely by DFT, which in a few left the potential's cell as it was.", "In our tests the cohesive energies of 22 transition metals missed by 0.4 eV per atom on average, and a compound carries its elements' errors in proportion.", "Without spin–orbit coupling, which lowers free atoms of Tl, Pb, Bi and Po, the cohesive energy is too high.", "A label such as Rb1 counts that element's sites, in the structure's order.", "The formation energy is relative to bcc Rb, rhombohedral Bi, hcp Sc (ferromagnetic in r²SCAN+rVV10, unlike the real metal; the moments lower that metal by about 40 meV per Sc atom) and trigonal Te.", "Our list of phases has no other structure of this formula, so none was compared.", "Without spin–orbit coupling, the gap in r²SCAN+rVV10 of a compound of Pb, Bi or Po can be far wider than the real one, as it is in PbTe and Bi₂Te₃.", "With spin–orbit coupling a gap in r²SCAN+rVV10 is usually too narrow, so it needn't be nearer the real one than the gap without."], "structure": {"cell": {"a": 7.75, "b": 4.424, "c": 8.776, "beta": 106.65}, "sites": [["Rb", "1a", 0, 0, 0], ["Rb", "1e", 0.5, 0.5, 0], ["Bi", "1f", 0, 0.5, 0.5], ["Sc", "1g", 0.5, 0, 0.5], ["Te", "2m", 0.2492, 0, 0.7001], ["Te", "2n", 0.2825, 0.5, 0.3065]], "relaxed_in": "r²SCAN+rVV10", "before_relaxation": {"source": "a calculated one from the Alexandria database", "space_group": "P2/m", "cell": {"a": 7.855, "b": 4.469, "c": 8.884, "beta": 106.57}, "sites": [["Rb", "1a", 0, 0, 0], ["Rb", "1e", 0.5, 0.5, 0], ["Bi", "1f", 0, 0.5, 0.5], ["Sc", "1g", 0.5, 0, 0.5], ["Te", "2m", 0.2496, 0, 0.6974], ["Te", "2n", 0.2841, 0.5, 0.3092]]}}, "values": {"formation_energy_eV_per_atom": -1.094, "energy_above_hull_meV_per_atom": 7, "cohesive_energy_eV_per_atom": 3.4, "band_gap_eV": 1.77, "gap_is_direct": false, "least_direct_gap_eV": 1.87, "density_g_per_cm3": 5.39, "volume_Å3_per_atom": 36.03, "magnetic_order": "none", "formation_energy_with_spin_orbit_eV_per_atom": -1.057, "band_gap_with_spin_orbit_eV": 1.16, "least_direct_gap_with_spin_orbit_eV": 1.16, "dimensions_of_bonding": 3, "is_polar": false, "nearest_neighbours_Å": {"Sc–Te": 2.97, "Bi–Te": 3.12, "Rb–Te": 3.56}, "neighbours": {"Rb1": "6 Te at 3.68 Å [RbTe₆ octahedron, angles 74 to 106°]", "Rb2": "6 Te at 3.56 Å", "Bi": "6 Te (4 at 3.12 and 2 at 3.13 Å) [BiTe₆ octahedron, angles 84 to 96°]", "Sc": "6 Te (2 at 2.97 and 4 at 3.00 Å) [ScTe₆ octahedron, angles 85 to 95°]", "Te1": "1 Sc at 2.97 Å, 2 Bi at 3.12 Å and 3 Rb (2 at 3.56 and 1 at 3.68 Å)", "Te2": "2 Sc at 3.00 Å, 1 Bi at 3.13 Å and 3 Rb (1 at 3.56 and 2 at 3.68 Å)"}, "lowest_mixture_of_other_formulas": [{"formula": "RbBiTe2", "space_group": "R-3m", "share_of_atoms": 0.5, "formation_energy_eV_per_atom": -0.727, "structure_is_by_analogy": true}, {"formula": "RbScTe2", "space_group": "R-3m", "share_of_atoms": 0.5, "formation_energy_eV_per_atom": -1.474, "structure_is_by_analogy": true}], "energy_above_that_mixture_meV_per_atom": 7}, "notes_on_the_results": {"notes": ["Through its 6 Te, Bi shares edges with 2 Bi and 4 Sc. Through its 6 Te, Sc shares edges with 4 Bi and 2 Sc. That count leaves out Rb.", "No moments survive from a start with parallel spins.", "The band gap is indirect, from the zone-boundary point k = (0.5, 0, 0) to Γ. The least direct gap lies at the zone-boundary point k = (0.5, 0, 0). Here k is in the reciprocal axes of the conventional cell."], "on_the_method": {"known_error": "On compounds with a large volume per atom in our tests, it missed measured formation enthalpies by 0.06 eV per atom and volumes by 1.7% on average. Its competing phases and elements may have used any of our builds. Put on one zero, their energies agreed within 0.13 meV per atom in nine of ten, but about one magnetic run in fifty ended in another state."}}, "run_times": {"relaxation_and_ground_state": ["The learned potential PET-MAD, first guess at the structure, which DFT may not use (8 atoms): 8 s on 4 vCPUs (AMD EPYC).", "r²SCAN+rVV10 single point, 2 runs (8 atoms): 10 s (24 k-points) and 16 s (32 k-points, spin-polarised) on 4 vCPUs (Intel Xeon).", "r²SCAN+rVV10 relaxation (8 atoms, 32 k-points, 6 steps): 11 s on 4 vCPUs (AMD EPYC).", "r²SCAN+rVV10 relaxation (8 atoms, 140 k-points, 4 steps): 11 s on 16 vCPUs (Intel Xeon).", "r²SCAN+rVV10 single point with band energies (8 atoms, 32 k-points, bands at 97 k-points): 5 s on 16 vCPUs (AMD EPYC).", "r²SCAN+rVV10 single point with band energies, 2 runs (8 atoms, 32 k-points): 14 s (bands at 15 k-points) and 18 s (bands at 44 k-points) on 4 vCPUs (Intel Xeon).", "r²SCAN+rVV10+SOC single point with band energies, 2 runs (8 atoms, 24 k-points): 7 s (bands at 13 k-points) and 14 s (with a search for the band edges over many further k-points) on 16 vCPUs (Intel Xeon).", "Together these used 15 vCPU-minutes."]}}